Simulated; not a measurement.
{"film": "Ru", "face": "Ru(10-11)", "precursor": "Ru(C6H6)(chd)", "co_reactants": ["HCOOH"], "abbreviations": {"chd": "1,3-cyclohexadiene, C6H8", "C6H6": "benzene, C6H6"}, "about": "A calculated cycle of thermal atomic layer deposition (ALD), in growth on one face of the film itself, so it says nothing of nucleation on another material. Its values are calculated, and use a measurement only where they say so. The precursor and the process may never have been tried, and volatility wasn't calculated. * marks an adsorbed species, (g) a gas and (s) a solid. Formulas show which atoms are joined, and no multiple bonds.", "caveat": "In rev-vdW-DF2's tests of this slab with Cl, CO and an adatom, a finer k-mesh than the energies' moved an energy of adsorption by up to 0.02 eV (1.0%), a wider cell (where the site was the same) by 0.008 eV (0.4%), and more held layers by 0.09 eV (4.8%), where the percentages are of those energies' mean size.", "series": ["Thermal ALD on Ru(10-11) with HCOOH, in which the metal's precursor changes", "Thermal ALD on Ru(10-11) from Ru(C6H6)(chd), in which the co-reactant changes", "Thermal ALD from Ru(C6H6)(chd) and HCOOH, in which the film or its face changes"], "conditions": "Ru(C6H6)(chd) at 10 Pa for 2 s, then HCOOH at 100 Pa for 10 s, each followed by 5 s in vacuum.", "method": {"slab": "The slab was cut from the crystal at rev-vdW-DF2's lattice (a = 2.711, c = 4.276 Å), and is 6.5 Å thick, with its lowest 50% of atoms held. In rev-vdW-DF2 its surface energy is 10% above that of the lowest face that was tried, (0001).", "dft": "Plane-wave PAW DFT in our DFT code. Each adsorbed fragment and each step was calculated alone on a slab about 11 to 14 Å wide. Learned potentials proposed poses and paths, and rev-vdW-DF2 gave the structures and the adsorbates' harmonic vibrations. r²SCAN+rVV10, optB88-vdW and RPBE are single points on those. optB88-vdW is close kin to rev-vdW-DF2, so their agreement shows little. RPBE has no dispersion, and can leave a molecule unbound on those structures, which acts as a false barrier to its landing, so its kinetics means little for bulky precursors.", "network": "The steps were listed by rule: the loss of each ligand, the scissions of small fragments, chosen transfers of H and of ligands, and the ways to volatile products. A step outside that list may be faster. A metal complex or silane that any of our cycles doses is taken only in the pose in which it lands, even where a step makes it on the face. Some have a form that is lower by 0.2 to about 2 eV, so such a step can be far too slow. A larger ligand breaks down only by the one or two routes that a rough search with the learned potential PET-MAD found easiest, and takes H in one order. That choice matters: for one Ru precursor, adding other cycles' carbon fragments cut the growth 7 to 600 times, and the precursor's own deposition thousands of times.", "rates": "Harmonic transition-state theory, on the adsorbates' own modes less a saddle's lowest, with those under 50 cm⁻¹ raised to that, and ideal gases with their full entropy. There's no tunnelling, and equivalent paths count once. Diffusion and a molecule's landing in its adsorbed state are assumed to have no barrier. An atom joins or leaves a solid, with no barrier, as a bare adatom. On a flat face a lone one usually lies well above the solid, so the last ligand may leave more easily at a real step or island. A metal atom can also do so with one of the face's O, as at a kink, and in a further run with one halogen. Either can give etching, which may or may not be real. Where DFT's layers of a compound film's own elements, or of Al or Zn, gather into islands, atoms also pass straight between those and the solids, which can speed etching as well as growth, though a step's values are a lone adatom's. Other atoms first have to leave theirs.", "simulation": "Our own mean-field rate equations, with 15 sites a nm² and nothing fitted to measurements, ran from the clean face for up to 100 cycles. Residues can go on building up for thousands, so even a growth that isn't marked as still changing may later fall, or stop. By-products never return, one with a metal, Si or B but no C or H leaves no faster than its vapour pressure in that functional allows (where it isn't also a reactant, and the calculated solids and 100 Pa of O2 can make it up; RPBE's is often many powers of ten above the others', and can give false etching), and the face keeps its structure. In a cycle, residues stay on top and block the face, and a solid that their chemical potentials favour is only noted. The precursor was also run by itself, on the steps that all its cycles on this face share, and once more with its metal's carbides, nitrides, oxides and phosphides free to grow and one atomic layer of the film within reach. Any carbon of its own can also become graphite, with no barrier, in a third such run, and in no other. In those three its own O, and its N except on a nitride, are crowded as its other fragments are. No other solid has a surface of its own, so the model can miss the growth of an oxide that ends a real window. The cycles ended sooner only where they repeated exactly, or were very slow to integrate. Any others are marked as still changing if their deposit varied by over 5% plus 0.005 atoms a nm² in the last 30, unless they swing. A swing's mean can depend on the time steps. Bare foreign adatoms that are under 1e-20 a site name no solid, unless the face also holds islands of them, or bare carbon chains.", "crowding": "A fragment's binding weakens as in DFT's layers of it, or of one with the same two or more atoms other than H, and steeply beyond the densest, which a small cell can make too sharp for a large ligand. Any other, and NH3, is raised by the layer's spreading pressure times its van der Waals footprint, and if it's volatile by at most its binding. Any attraction in DFT's layers is left out, unless single atoms gather into islands. A gas with a calculated vapour pressure counts as volatile above 1e-4 Pa, a sharp switch that can itself start or stop the growth. Only this cycle's own layers lend their curves, so another cycle on this face may crowd the same fragment differently. A molecule that may lie on top of the layer takes almost no room, so one that evaporates slowly can pile up past a layer. A metal complex's saddle is raised as its reactants are, and any other by the mean of its two sides. There are no hydrogen bonds between unlike species, so NH3 and H2O are hindered too much. In 5678 of our rev-vdW-DF2 calculations of a fragment or a saddle in a layer of another, made after this rule was chosen, the mean rise was 0.52 eV, and 0.80 eV by this rule, whose mean error was 0.50 eV (77% of the rises' mean size). 40% of those layers were of O, CO, Cl or F, and 75% on pure metals. A full layer can jam, since a step's products need their whole size in it, which can give a false lack of growth. Growth can be very sensitive to those sizes: making one residue 7% smaller cut one cycle's a hundredfold, and giving fragments that differ only in H their own sizes, in place of one, moved some onsets by over 200 K, in several functionals alike. The model also assumes that H crowds only H, that bare metal atoms crowd only each other, that a co-reactant's own O, N, halogen, Si, B, Al or Zn species crowd only each other (but for O beside a halide or oxide precursor), and that all the rest crowd each other. In DFT's layers those groups do crowd each other. The assumption stands in for a real layer's defects and for reactions on top of it, so the groups' amounts can add up to more than a real face holds. One further run has a single group. Where a layer was calculated in two cells, and its lone fragment binds more strongly in the wider one than in the narrower, that gain is left out, as is any smaller repulsion."}, "checks_against_measurements": ["This model missed our pass mark against published processes (70% of each outcome right, and temperatures within 50 K, better than guessing their median and 75% in order). So did an earlier version, whose cases guided its changes. It ran at its own doses, on flat faces, and is fitted to no case, but wasn't built blind to any. Growth counted, self-limited or not, at any temperature that the paper tried, unless one foreign solid stayed favoured. The figures are rev-vdW-DF2's. Its new cases are too few for a pass. Of 6 processes that grew the metal, it grew it in 3, but all of those are just old cases with one more dose. In 6 that grew an oxide or a nitride, it grew no metal, but nothing else either. For 7 precursors, its temperatures of decomposition were a mean 219 K from the published ones (42% of the absolute temperature; +162 K with its sign), or 120 K (23%; +40 K) if their carbon can become graphite, against 85 K for guessing their median. Many of the published ones are only upper bounds, and one is disputed. On the old cases, which are no test of the changes, it grew the metal in 19 of the 24 that did (RPBE in 4, and rev-vdW-DF2 in 2 if every adsorbate crowds every other), and wrongly in 3 of the 11 that didn't. It was off by 78 K (16%; +58 K) in 18 lowest reported temperatures of growth, against 47 K for guessing, and by 267 K (50%; +255 K) in 8 of decomposition, or 126 K (24%; +37 K) with graphite, against 86 K. Temperatures outside 50 to 650 °C count as those ends, and without graphite 9 of the 15 precursors didn't decompose below 650 °C. Most of the processes that grew the metal burn the ligands of Ru, Rh or Ir, and none confirms the model's growth from a chloride, or of a silicide or an aluminide.", "The model also missed our pass mark on published processes for Co, Cu, Ni, Pt, W and four nitrides, with no silicide or aluminide among them. They were listed beforehand, but the model was then changed after runs on closely related cycles, and a few weren't calculated. In rev-vdW-DF2 it grew the metal in 13 of 15 that did (7 if every adsorbate crowds every other, and 4 in RPBE), though two of those were only a Cu precursor's own decomposition. The count stayed at 13 until more of nitrogen's steps were added, which made it 14, but that came after these results had been seen, so the gain is no test. It grew the metal in just 2 of 12 more that had been set aside as poorer tests. It grew a conducting nitride in 2 of 10 that did, and only from 450 °C. Of 28 that gave an oxide, another nitride or nothing, it wrongly grew the conductor in 11 (4 with that crowding), and nothing in 14. With O₂ or O₃ as the only co-reactant, all 12 processes of Co, Cu, Ni and W really gave oxides, but it gave the metal in 7. It was off by a mean 122 K (23% of the absolute temperature; +89 K with its sign) in 11 lowest reported temperatures of growth, most of all on the nitrides, against 79 K for guessing their median. In 11 temperatures of decomposition, many only bounds and none on Cu or Ni, it was off by 264 K (51%; +264 K), or 135 K (26%; +84 K) with graphite, against 66 K. Those figures count as 650 °C the 2 that didn't grow below that, and the 7 that didn't decompose (1 with graphite).", "Against the tabulated enthalpies of 26 whole reactions of 12 precursors (halides, carbonyls and RuO₄), for each molecule of precursor, the mean absolute error was 1.57 eV (47% of the mean size) in rev-vdW-DF2, 1.59 (47%) in r²SCAN+rVV10, 1.94 (57%) in optB88-vdW and 1.76 (52%) in RPBE. Every one was too far uphill in every method, so the methods' spread doesn't show this error. VASP repeated three of them in all but RPBE, and was a further 0.05 to 0.36 eV uphill (2% to 13% of the error). In rev-vdW-DF2, 93 differences between them of over 0.3 eV (5.1 on average) were 15% off, and 95% had the right sign. So rev-vdW-DF2 missed our pass mark (0.5 eV and 15%). For 3 that burn two precursors' ligands, the mean absolute error was 5.53 eV (8.9% of the mean size) in rev-vdW-DF2, 4.46 (7.1%) in r²SCAN+rVV10, 5.67 (9.1%) in optB88-vdW and 4.88 (7.8%) in RPBE. So rev-vdW-DF2 missed our pass mark (the same).", "Against 15 barriers of small molecules on Ru, Rh, Ir and NiAl, derived from measurements (three are those of functionals that match molecular beams, one of them RPBE), the mean absolute error was 0.41 eV (46% of the mean size) in rev-vdW-DF2, 0.50 (55%) in r²SCAN+rVV10, 0.35 (39%) in optB88-vdW and 0.16 (18%) in RPBE. On average rev-vdW-DF2 put the 7 from the gas 0.56 eV (77%) too low, the 5 splittings on the surface 0.29 eV (31%) too low and the 3 recombinations 0.28 eV (22%) too high. In rev-vdW-DF2, 29 differences between them of over 0.2 eV (0.87 on average) were 58% off, and 86% had the right sign. So rev-vdW-DF2 missed our pass mark (0.2 eV and 25%, with differences under 50% off and 85% right in sign). RPBE met it. Trends between faces are barely tested. No measured case had a halogen, a precursor or a large ligand, or was on Mo or a silicide.", "Against 9 binding energies of H, O and small molecules on Ru, Rh and Ir, derived from measurements, the mean absolute error was 0.33 eV (29% of the mean size) in rev-vdW-DF2, 0.49 (43%) in r²SCAN+rVV10, 0.33 (29%) in optB88-vdW and 0.29 (25%) in RPBE. In rev-vdW-DF2, all of them were too strong. RPBE's error is mostly that of NH₃ and two alkanes, which it binds too weakly or not at all. In rev-vdW-DF2, 7 differences between them of over 0.2 eV (0.61 on average) were 25% off, and 100% had the right sign. So rev-vdW-DF2 missed our pass mark (0.2 eV and 25%, with differences under 50% off and 85% right in sign). Trends between faces are barely tested. No measured case had a halogen, a precursor or a large ligand, or was on Mo or a compound."], "this_network": {"fragments": 74, "steps": {"with a saddle": 104, "with no saddle on their lowest proposed path": 1, "with an estimated top": 3}, "layers": 13}, "how_steps_are_given": "Each functional's list is the reaction energy and the barrier (electronic, in eV), and log10 of the rate constant per second at 200, 300 and 400 °C. All are for the bare face, and count from reactants that lie apart, so crowding changes them. A rate is the constant times each reactant's coverage, and a landing's is for one site at its dose's pressure. The bonds and the prefactor are rev-vdW-DF2's, and the prefactor goes with the electronic barrier at 300 °C. The lists of fastest steps rank only scissions, chosen transfers and desorption, and not additions or most other reverse steps, which may be faster.", "cycle": {"simulation": "rev-vdW-DF2's at 375 °C", "outcome": "self-limited growth", "its last cycle's balance for each Ru atom, to two figures, without traces but with side reactions, which an endless supply of gas can make huge": "Ru(C6H6)(chd)(g) + 5.6e+06 HCOOH(g) → Ru(s) + 0.49 C6H6(g) + 5.6e+06 CO2(g) + 8600 CO(g) + 5.6e+06 H2(g) + 8600 H2O(g)", "route": "One closed route along that cycle's net flows, for one unit of Ru. Others run beside it, so its net reaction needn't be the balance.", "net": {"reaction": "Ru(C6H6)(chd)(g) + 12 HCOOH(g) → Ru(s) + 24 CO(g) + 19 H2(g)", "electronic energy, and free energy at 200, 300 and 400 °C with each gas at 1 bar, in eV": {"rev-vdW-DF2": [28.67, 3.64, -0.54, -4.74], "r²SCAN+rVV10": [31.23, 6.21, 2.03, -2.17], "optB88-vdW": [26.56, 1.54, -2.64, -6.84], "RPBE": [24.28, -0.74, -4.92, -9.12]}, "agreement": "The functionals disagree on the sign at 300 °C, where they differ by up to 6.95 eV, or 274% of its mean size.", "by_other_methods": {"about": "Enthalpy at 298 K, partly from measurement. The gases and the solid's free atoms are in each method, in Gaussians, with rev-vdW-DF2's vibrations. The atoms condense by their elements' measured enthalpies of sublimation (CRC Handbook, 2000), and a compound forms from its elements in rev-vdW-DF2. It has no spin–orbit coupling, whose lowering of a heavy atom would put deposition further downhill. No rate or simulation uses it. Against the tabulated enthalpies of 12 reductions of gaseous halides and oxides by H₂, the mean absolute error was 0.46 eV (20% of the mean size) in ωB97M-V, 0.55 (23%) in ωB97M(2) and 0.35 (15%) in CCSD(T). So ωB97M-V missed our pass mark (0.5 eV and 15%). On the 26 reactions by which the slabs' methods were checked, the mean absolute error was 0.72 eV (21% of the mean size) in ωB97M-V, 0.85 (25%) in ωB97M(2) and 0.32 (9.4%) in CCSD(T). On the 3 that burn ligands, the mean absolute error was 1.68 eV (2.7% of the mean size) in ωB97M-V, 1.68 (2.7%) in ωB97M(2) and 0.32 (2.1%) in CCSD(T) (on the 1 that gave a value). No scored case had Rh or Ir.", "enthalpy_at_25_°C_eV": {"CCSD(T)": 16.37, "ωB97M-V": 17.65, "ωB97M(2)": 17.7}}}, "doses": [{"dose": "Ru(C6H6)(chd)", "sum": "Ru(C6H6)(chd)(g) → Ru(s) + 3 CCHCHC* + 4 H2(g)", "steps": [{"step": "Ru(C6H6)(chd)(g) → Ru(C6H6)(chd)*", "rev-vdW-DF2": [-1.96, 0.0, 3.7, 3.7, 3.6], "r²SCAN+rVV10": [-2.35, 0.0, 3.7, 3.7, 3.6], "optB88-vdW": [-1.88, 0.0, 3.7, 3.7, 3.6], "RPBE": [-0.14, 0.0, -0.2, -0.3, -0.4]}, {"step": "Ru(C6H6)(chd)* → Ru(cyclo[CCHCHCHCHCH])(chd)* + H*", "rev-vdW-DF2": [-3.16, 0.55, 9.6, 10.3, 10.8], "r²SCAN+rVV10": [-3.43, 0.55, 9.6, 10.3, 10.9], "optB88-vdW": [-3.02, 0.7, 8.1, 9.1, 9.8], "RPBE": [-2.12, 0.9, 5.9, 7.2, 8.2], "bonds_at_the_saddle": "C–H 1.58 Å", "log10_prefactor": 15.2}, {"step": "Ru(cyclo[CCHCHCHCHCH])(chd)* → Ru(chd)* + cyclo[CCHCHCHCHCH]*", "rev-vdW-DF2": [-0.2, 0.66, 6.4, 7.6, 8.4], "r²SCAN+rVV10": [-0.26, 0.72, 5.7, 7.0, 8.0], "optB88-vdW": [-0.17, 0.65, 6.5, 7.7, 8.6], "RPBE": [-0.03, 0.63, 6.7, 7.9, 8.7], "bonds_at_the_saddle": "Ru–C 2.44 Å", "log10_prefactor": 13.4}, {"step": "Ru(chd)* → Ru(cyclo[CH2CHCHCHCHCH])* + H*", "rev-vdW-DF2": [-0.67, 8.3, 9.2, 9.9], "r²SCAN+rVV10": [-0.79, 0.66, 7.3, 8.4, 9.2], "optB88-vdW": [-0.51, 0.62, 7.7, 8.8, 9.5], "RPBE": [-0.35, 0.26, 11.5, 11.9, 12.2], "bonds_at_the_saddle": "C–H 1.48 Å", "log10_prefactor": 14.2}, {"step": "Ru(cyclo[CH2CHCHCHCHCH])* → Ru* + cyclo[CH2CHCHCHCHCH]*", "rev-vdW-DF2": [-0.18, 0.59, 6.9, 7.9, 8.7], "r²SCAN+rVV10": [-0.14, 0.68, 5.9, 7.2, 8.0], "optB88-vdW": [-0.2, 0.61, 6.7, 7.8, 8.6], "RPBE": [-0.13, 0.77, 4.9, 6.4, 7.4], "bonds_at_the_saddle": "Ru–C 3.32 Å", "log10_prefactor": 13.1}, {"step": "cyclo[CH2CHCHCHCHCH]* → C6H6* + H*", "rev-vdW-DF2": [-0.8, 0.26, 10.2, 10.6, 10.9], "r²SCAN+rVV10": [-0.92, 0.22, 10.6, 10.9, 11.1], "optB88-vdW": [-0.66, 0.37, 9.1, 9.7, 10.1], "RPBE": [-0.6, 0.42, 8.5, 9.2, 9.6], "bonds_at_the_saddle": "C–H 1.16 Å", "log10_prefactor": 12.9}, {"step": "C6H6* → cyclo[CCHCHCHCHCH]* + H*", "rev-vdW-DF2": [-0.06, 8.3, 9.2, 9.8], "r²SCAN+rVV10": [-0.11, 0.6, 8.0, 8.9, 9.6], "optB88-vdW": [-0.01, 0.61, 7.9, 8.8, 9.5], "RPBE": [-0.03, 0.61, 8.0, 8.9, 9.5], "bonds_at_the_saddle": "C–H 1.63 Å", "log10_prefactor": 14.2}, {"step": "cyclo[CCHCHCHCHCH]* → cyclo[CCCHCHCHCH]* + H*", "times": "2", "rev-vdW-DF2": [-0.23, 0.48, 9.3, 10.0, 10.5], "r²SCAN+rVV10": [-0.28, 0.5, 9.0, 9.8, 10.3], "optB88-vdW": [-0.19, 0.51, 9.0, 9.8, 10.3], "RPBE": [-0.21, 0.5, 9.1, 9.8, 10.4], "bonds_at_the_saddle": "C–H 1.63 Å", "log10_prefactor": 14.2}, {"step": "cyclo[CCCHCHCHCH]* → CCHCHCHCHC*", "times": "2", "rev-vdW-DF2": [-0.62, 1.28, 0.5, 2.8, 4.4], "r²SCAN+rVV10": [-0.77, 1.32, 0.1, 2.5, 4.1], "optB88-vdW": [-0.43, 1.34, -0.1, 2.3, 4.0], "RPBE": [-0.54, 1.31, 0.2, 2.6, 4.2], "bonds_at_the_saddle": "C–C 1.86 Å", "log10_prefactor": 14.1}, {"step": "CCHCHCHCHC* → CCHCHCCHC* + H*", "times": "2", "rev-vdW-DF2": [-0.48, 0.25, 11.5, 11.8, 12.0], "r²SCAN+rVV10": [-0.53, 0.26, 11.4, 11.7, 12.0], "optB88-vdW": [-0.44, 0.28, 11.1, 11.5, 11.8], "RPBE": [-0.46, 0.27, 11.3, 11.7, 11.9], "bonds_at_the_saddle": "C–H 1.56 Å", "log10_prefactor": 14.0}, {"step": "CCHCHCCHC* → CHCCHCHC* + C*", "times": "2", "rev-vdW-DF2": [-0.06, 1.31, -0.1, 2.3, 4.0], "r²SCAN+rVV10": [-0.14, 1.35, -0.5, 2.0, 3.7], "optB88-vdW": [0.0, 1.32, -0.2, 2.2, 3.9], "RPBE": [-0.02, 1.3, 0.0, 2.4, 4.1], "bonds_at_the_saddle": "C–C 1.96 Å", "log10_prefactor": 13.9}, {"step": "CHCCHCHC* → CCHCHC* + CH*", "times": "2", "rev-vdW-DF2": [-1.01, 7.2, 8.2, 9.0], "r²SCAN+rVV10": [-1.15, 0.56, 7.3, 8.3, 9.0], "optB88-vdW": [-0.9, 0.65, 6.3, 7.5, 8.3], "RPBE": [-0.92, 0.62, 6.7, 7.8, 8.5], "bonds_at_the_saddle": "C–C 1.89 Å", "log10_prefactor": 13.2}, {"step": "CH* + C* → CHC*", "times": "2", "rev-vdW-DF2": [1.05, 1.58, -3.8, -0.8, 1.3], "r²SCAN+rVV10": [1.2, 1.72, -5.2, -2.0, 0.2], "optB88-vdW": [0.97, 1.55, -3.5, -0.6, 1.4], "RPBE": [0.96, 1.52, -3.1, -0.3, 1.7], "bonds_at_the_saddle": "C–C 1.92 Å", "log10_prefactor": 13.1}, {"step": "2 CHC* → CCHCHC*", "rev-vdW-DF2": [-0.2, 1.27, -0.8, 1.6, 3.3], "r²SCAN+rVV10": [-0.11, 1.41, -2.3, 0.4, 2.2], "optB88-vdW": [-0.28, 1.22, -0.3, 2.0, 3.6], "RPBE": [-0.21, 1.32, -1.3, 1.1, 2.9], "bonds_at_the_saddle": "C–C 2.02 Å", "log10_prefactor": 12.8}, {"step": "2 H* → H2*, with no saddle by assumption", "times": "4", "note": "Many starts of H2* fell apart as they relaxed on the learned potential PET-MAD, so the simulation lets it split and rejoin with no saddle, beside any path that has one. DFT didn't test that.", "reaction_energy_eV": {"rev-vdW-DF2": 0.81, "r²SCAN+rVV10": 0.92, "optB88-vdW": 0.74, "RPBE": 0.74}}, {"step": "H2* → H2(g)", "times": "4", "rev-vdW-DF2": [0.53, 0.53, 9.0, 9.9, 10.5], "r²SCAN+rVV10": [0.68, 0.68, 7.4, 8.6, 9.4], "optB88-vdW": [0.47, 0.47, 9.6, 10.4, 10.9], "RPBE": [0.32, 0.32, 11.3, 11.8, 12.1], "log10_prefactor": 14.6}, {"step": "Ru* → Ru(s)", "reaction_energy_eV": {"rev-vdW-DF2": -0.82, "r²SCAN+rVV10": -0.86, "optB88-vdW": -0.75, "RPBE": -0.7}}]}, {"dose": "HCOOH", "sum": "3 CCHCHC* + 12 HCOOH(g) → 24 CO(g) + 15 H2(g)", "steps": [{"step": "HCOOH(g) → HCOOH*", "times": "12", "rev-vdW-DF2": [-1.08, 0.0, 5.1, 5.0, 5.0], "r²SCAN+rVV10": [-1.36, 0.0, 5.1, 5.0, 5.0], "optB88-vdW": [-1.06, 0.0, 5.1, 5.0, 5.0], "RPBE": [0.0, 0.0, -0.2, -0.1, 0.1]}, {"step": "HCOOH* → COOH* + H*", "times": "12", "rev-vdW-DF2": [-0.79, 0.09, 13.0, 13.1, 13.1], "r²SCAN+rVV10": [-0.85, 0.06, 13.0, 13.1, 13.1], "optB88-vdW": [-0.7, 0.17, 12.5, 12.7, 12.8], "RPBE": [-0.85, 0.04, 13.0, 13.1, 13.1], "bonds_at_the_saddle": "C–H 1.34 Å", "log10_prefactor": 13.9}, {"step": "COOH* → CO* + OH*", "times": "12", "rev-vdW-DF2": [-1.0, 0.55, 8.4, 9.4, 10.2], "r²SCAN+rVV10": [-1.09, 0.59, 8.0, 9.1, 9.9], "optB88-vdW": [-0.99, 0.47, 9.3, 10.1, 10.8], "RPBE": [-0.98, 0.36, 10.5, 11.1, 11.6], "bonds_at_the_saddle": "C–O 1.68 Å", "log10_prefactor": 14.3}, {"step": "OH* → H* + O*", "times": "9", "rev-vdW-DF2": [-0.59, 0.73, 6.9, 7.9, 8.7], "r²SCAN+rVV10": [-0.61, 0.83, 5.9, 7.1, 8.0], "optB88-vdW": [-0.55, 0.77, 6.4, 7.6, 8.4], "RPBE": [-0.6, 0.74, 6.8, 7.8, 8.6], "bonds_at_the_saddle": "O–H 1.35 Å", "log10_prefactor": 14.4}, {"step": "CCHCHC* + H* → CHCHCHC*", "times": "3", "rev-vdW-DF2": [0.44, 0.89, 4.0, 5.7, 6.8], "r²SCAN+rVV10": [0.53, 1.0, 2.8, 4.7, 6.0], "optB88-vdW": [0.38, 0.85, 4.5, 6.1, 7.2], "RPBE": [0.38, 0.83, 4.7, 6.2, 7.3], "bonds_at_the_saddle": "C–H 1.65 Å", "log10_prefactor": 13.5}, {"step": "CHCHCHC* → CHCHC* + CH*", "times": "3", "rev-vdW-DF2": [-0.5, 0.75, 5.3, 6.7, 7.6], "r²SCAN+rVV10": [-0.63, 0.78, 5.1, 6.5, 7.5], "optB88-vdW": [-0.41, 0.79, 4.9, 6.4, 7.4], "RPBE": [-0.47, 0.77, 5.2, 6.5, 7.5], "bonds_at_the_saddle": "C–C 1.90 Å", "log10_prefactor": 13.3}, {"step": "CHCHC* → CHC* + CH*", "times": "3", "rev-vdW-DF2": [-0.67, 0.54, 7.8, 8.7, 9.4], "r²SCAN+rVV10": [-0.75, 0.58, 7.4, 8.4, 9.1], "optB88-vdW": [-0.62, 0.59, 7.3, 8.3, 9.0], "RPBE": [-0.63, 0.58, 7.4, 8.4, 9.1], "bonds_at_the_saddle": "C–C 1.81 Å", "log10_prefactor": 13.5}, {"step": "CHC* → CH* + C*", "times": "3", "rev-vdW-DF2": [-1.05, 0.52, 7.7, 8.6, 9.2], "r²SCAN+rVV10": [-1.2, 0.52, 7.7, 8.6, 9.2], "optB88-vdW": [-0.97, 0.58, 7.0, 8.1, 8.8], "RPBE": [-0.96, 0.55, 7.3, 8.3, 9.0], "bonds_at_the_saddle": "C–C 1.92 Å", "log10_prefactor": 13.2}, {"step": "CH* + O* → HCO*", "times": "9", "rev-vdW-DF2": [1.33, 1.9, -7.3, -3.7, -1.2], "r²SCAN+rVV10": [1.44, 2.04, -8.8, -5.0, -2.3], "optB88-vdW": [1.26, 1.81, -6.4, -3.0, -0.6], "RPBE": [1.3, 1.89, -7.3, -3.7, -1.2], "bonds_at_the_saddle": "C–O 1.90 Å", "log10_prefactor": 12.9}, {"step": "HCO* → CO* + H*", "times": "9", "rev-vdW-DF2": [-0.67, 0.53, 9.0, 9.8, 10.4], "r²SCAN+rVV10": [-0.71, 0.48, 9.5, 10.3, 10.8], "optB88-vdW": [-0.6, 0.59, 8.3, 9.2, 9.9], "RPBE": [-0.81, 0.52, 9.1, 9.9, 10.5], "bonds_at_the_saddle": "C–H 1.49 Å", "log10_prefactor": 14.5}, {"step": "OH* + C* → COH*", "times": "3", "rev-vdW-DF2": [0.77, 1.79, -5.8, -2.5, -0.2], "r²SCAN+rVV10": [0.98, 2.01, -8.2, -4.5, -1.9], "optB88-vdW": [0.73, 1.74, -5.4, -2.1, 0.2], "RPBE": [0.52, 1.57, -3.6, -0.6, 1.4], "bonds_at_the_saddle": "C–O 1.99 Å", "log10_prefactor": 13.2}, {"step": "COH* → CO* + H*", "times": "3", "rev-vdW-DF2": [-0.59, 0.97, 4.7, 6.2, 7.3], "r²SCAN+rVV10": [-0.64, 1.03, 4.1, 5.7, 6.8], "optB88-vdW": [-0.6, 1.02, 4.2, 5.8, 6.9], "RPBE": [-0.6, 1.04, 3.9, 5.6, 6.7], "bonds_at_the_saddle": "O–H 1.34 Å", "log10_prefactor": 14.7}, {"step": "CO* → CO(g)", "times": "24", "rev-vdW-DF2": [2.19, 2.19, -6.9, -2.9, -0.2], "r²SCAN+rVV10": [2.37, 2.37, -8.8, -4.5, -1.5], "optB88-vdW": [2.07, 2.07, -5.6, -1.8, 0.7], "RPBE": [1.63, 1.63, -0.9, 2.0, 4.0], "log10_prefactor": 16.3}, {"step": "2 H* → H2*, with no saddle by assumption", "times": "15", "values": "as above"}, {"step": "H2* → H2(g)", "times": "15", "values": "as above"}]}]}, "competing_reactions": {"fastest_steps_of_each_reactant_and_ligand": {"Ru(C6H6)(chd)*": [{"step": "Ru(C6H6)(chd)* → Ru(cyclo[CCHCHCHCHCH])(chd)* + H*", "values": "as above"}, {"step": "Ru(C6H6)(chd)* → Ru(chd)* + C6H6*", "note": "Its top isn't a converged saddle, but is held where a learned potential's was. In DFT further bonds parted beyond its top.", "rev-vdW-DF2": [-3.29, 0.61, 8.0, 8.8, 9.4], "r²SCAN+rVV10": [-3.58, 0.59, 8.2, 9.0, 9.5], "optB88-vdW": [-3.18, 0.69, 7.0, 8.0, 8.7], "RPBE": [-2.12, 1.07, 3.0, 4.7, 5.9], "log10_prefactor": 14.1}, {"step": "Ru(C6H6)(chd)* → Ru(cyclo[CH2CHCHCHCHCH])(C6H6)* + H*", "rev-vdW-DF2": [-3.57, 0.82, 6.2, 7.4, 8.3], "r²SCAN+rVV10": [-3.92, 0.8, 6.4, 7.6, 8.4], "optB88-vdW": [-3.38, 0.89, 5.4, 6.8, 7.7], "RPBE": [-2.15, 1.04, 3.8, 5.4, 6.6], "bonds_at_the_saddle": "C–H 1.44 Å", "log10_prefactor": 14.6}, {"step": "Ru(C6H6)(chd)* → Ru(C6H6)(chd)(g)", "rev-vdW-DF2": [1.96, 1.96, -2.5, 1.1, 3.5], "r²SCAN+rVV10": [2.35, 2.35, -6.7, -2.4, 0.6], "optB88-vdW": [1.88, 1.88, -1.7, 1.7, 4.1], "RPBE": [0.14, 0.14, 13.0, 13.1, 13.1], "log10_prefactor": 18.3}], "HCOOH*": [{"step": "HCOOH* → COOH* + H*", "values": "as above"}, {"step": "HCOOH* → HCOO* + H*", "rev-vdW-DF2": [-1.04, 0.43, 11.5, 12.1, 12.5], "r²SCAN+rVV10": [-1.08, 0.55, 10.2, 11.0, 11.6], "optB88-vdW": [-1.08, 0.4, 11.8, 12.3, 12.7], "RPBE": [-1.32, 0.07, 13.0, 13.1, 13.1], "bonds_at_the_saddle": "O–H 1.33 Å", "log10_prefactor": 15.9}, {"step": "HCOOH* → HCO* + OH*", "rev-vdW-DF2": [-1.13, 0.24, 11.3, 11.7, 12.0], "r²SCAN+rVV10": [-1.23, 0.3, 10.6, 11.2, 11.5], "optB88-vdW": [-1.1, 0.21, 11.6, 12.0, 12.2], "RPBE": [-1.01, 0.12, 12.6, 12.8, 12.9], "bonds_at_the_saddle": "C–O 1.92 Å", "log10_prefactor": 13.8}, {"step": "HCOOH* → HCOOH(g)", "rev-vdW-DF2": [1.08, 1.08, 6.8, 8.7, 10.1], "r²SCAN+rVV10": [1.36, 1.36, 3.8, 6.3, 8.0], "optB88-vdW": [1.06, 1.06, 7.0, 8.9, 10.1], "RPBE": [0.0, 0.0, 13.0, 13.1, 13.1], "log10_prefactor": 18.2}], "chd*": [{"step": "chd* → cyclo[CH2CHCHCHCHCH]* + H*", "rev-vdW-DF2": [-0.67, 0.0, 13.0, 13.1, 13.1], "r²SCAN+rVV10": [-0.71, 0.03, 13.0, 13.1, 13.1], "optB88-vdW": [-0.68, 0.0, 13.0, 13.1, 13.1], "RPBE": [-0.65, 0.0, 13.0, 13.1, 13.1], "bonds_at_the_saddle": "C–H 1.39 Å", "log10_prefactor": 13.1}, {"step": "chd* → chd(g)", "rev-vdW-DF2": [2.73, 2.73, -10.9, -5.7, -2.2], "r²SCAN+rVV10": [3.18, 3.18, -15.7, -9.7, -5.5], "optB88-vdW": [2.5, 2.5, -8.4, -3.7, -0.4], "RPBE": [0.89, 0.89, 8.7, 10.4, 11.6], "log10_prefactor": 18.3}], "C6H6*": [{"step": "C6H6* → cyclo[CCHCHCHCHCH]* + H*", "values": "as above"}, {"step": "C6H6* → C6H6(g)", "rev-vdW-DF2": [2.67, 2.67, -11.5, -6.5, -3.0], "r²SCAN+rVV10": [3.08, 3.08, -15.8, -10.0, -6.0], "optB88-vdW": [2.39, 2.39, -8.5, -4.0, -0.9], "RPBE": [0.83, 0.83, 8.2, 9.7, 10.8], "log10_prefactor": 17.0}]}, "the_precursor_alone": {"about": "One dose and purge of the precursor on the clean face at 400 °C, in rev-vdW-DF2's simulation.", "gases_given_off_less_taken_up_per_nm2": {"H2(g)": 5.9, "Ru(C6H6)(chd)(g)": -1.5, "C6H6(g)": 0.31}, "left_on_each_nm2": {"CCHCHC*": 4.0, "C*": 0.49, "C2*": 0.16}, "one_of_its_routes": "Ru(C6H6)(chd)(g) → Ru(s) + 3 CCHCHC* + 4 H2(g)", "steps": [{"step": "Ru(C6H6)(chd)(g) → Ru(C6H6)(chd)*", "values": "as above"}, {"step": "Ru(C6H6)(chd)* → Ru(cyclo[CCHCHCHCHCH])(chd)* + H*", "values": "as above"}, {"step": "Ru(cyclo[CCHCHCHCHCH])(chd)* → Ru(chd)* + cyclo[CCHCHCHCHCH]*", "values": "as above"}, {"step": "Ru(chd)* → Ru(cyclo[CH2CHCHCHCHCH])* + H*", "values": "as above"}, {"step": "Ru(cyclo[CH2CHCHCHCHCH])* → Ru* + cyclo[CH2CHCHCHCHCH]*", "values": "as above"}, {"step": "cyclo[CH2CHCHCHCHCH]* → C6H6* + H*", "values": "as above"}, {"step": "C6H6* → cyclo[CCHCHCHCHCH]* + H*", "values": "as above"}, {"step": "cyclo[CCHCHCHCHCH]* → cyclo[CCCHCHCHCH]* + H*", "times": "2", "values": "as above"}, {"step": "cyclo[CCCHCHCHCH]* → CCHCHCHCHC*", "times": "2", "values": "as above"}, {"step": "CCHCHCHCHC* → CCHCHCCHC* + H*", "times": "2", "values": "as above"}, {"step": "CCHCHCCHC* → CHCCHCHC* + C*", "times": "2", "values": "as above"}, {"step": "CHCCHCHC* → CCHCHC* + CH*", "times": "2", "values": "as above"}, {"step": "CH* + C* → CHC*", "times": "2", "values": "as above"}, {"step": "2 CHC* → CCHCHC*", "values": "as above"}, {"step": "2 H* → H2*, with no saddle by assumption", "times": "4", "values": "as above"}, {"step": "H2* → H2(g)", "times": "4", "values": "as above"}, {"step": "Ru* → Ru(s)", "values": "as above"}]}, "by_thermodynamics": {"about": "Each reactant's most favourable overall reaction by itself or with the film, whatever its rate, among the calculated solids and this network's gases, by rev-vdW-DF2's free energy at 300 °C.", "Ru(C6H6)(chd)": {"reaction": "Ru(C6H6)(chd)(g) → Ru(s) + 17/2 C(s) + 7/2 CH4(g)", "electronic energy, and free energy at 200, 300 and 400 °C with each gas at 1 bar, in eV": {"rev-vdW-DF2": [-5.39, -7.0, -7.3, -7.58], "r²SCAN+rVV10": [-5.57, -7.17, -7.47, -7.75], "optB88-vdW": [-5.54, -7.15, -7.45, -7.73], "RPBE": [-4.44, -6.05, -6.35, -6.63]}, "agreement": "The functionals agree on the sign at 300 °C, where they differ by up to 1.12 eV, or 16% of its mean size."}, "HCOOH": {"reaction": "HCOOH(g) → 3/4 CO2(g) + 1/4 CH4(g) + 1/2 H2O(g)", "electronic energy, and free energy at 200, 300 and 400 °C with each gas at 1 bar, in eV": {"rev-vdW-DF2": [-0.48, -0.78, -0.84, -0.9], "r²SCAN+rVV10": [-0.51, -0.81, -0.87, -0.93], "optB88-vdW": [-0.5, -0.8, -0.86, -0.92], "RPBE": [-0.62, -0.92, -0.98, -1.04]}, "agreement": "The functionals agree on the sign at 300 °C, where they differ by up to 0.14 eV, or 16% of its mean size."}}, "decomposition_in_the_gas": {"method": "Single points in Gaussian bases in our DFT code, on PBE0-D3(BJ) structures, for the single steps that a search with the learned potential OrbMol-v2 found likeliest. Saddles have transition-state theory's rates, and bonds that break without one a ceiling, from rejoining at every collision. The rates are for 10 Pa of the vapour in 100 Pa of N2, and are forward ones alone, so less is lost where the products rejoin. Surfaces, chains and routes of several steps aren't counted, and can be far faster. Against 5 measured rates of silanes' and aluminium alkyls' eliminations at high pressure, the rates were off by a mean factor of 18.1 in ωB97M-V, 19.8 in PBE0-D3(BJ) and 86.0 in r²SCAN-D4. As free-energy barriers, in ωB97M-V, 8 differences between them of over 0.2 eV (0.68 on average) were 29% off, and 100% had the right sign. So ωB97M-V missed our pass mark (tenfold, with differences under 50% off and 85% right in sign). No transition metal's rate was checked, nor the slowing at low pressure. These rates aren't in the simulation.", "Ru(C6H6)(chd)": {"fastest_at_400_°C": "Ru(C6H6)(chd) → Ru(chd) + C6H6", "doubts": ["A cyclic diene can pass its hydrogens to the metal and on to another ligand, or lose them as H2, in several steps, which the total lacks.", "Some of these results are doubtful; see the notes after them."], "log10 of a ceiling on the calculated channels' forward rate per second at 200, 300 and 400 °C": {"ωB97M-V": [-14.0, -8.3, -4.3], "PBE0-D3(BJ)": [-14.0, -8.3, -4.3], "r²SCAN-D4": [-15.0, -9.1, -5.0], "ωB97M(2)": [-20.2, -13.4, -8.6], "CCSD(T)": [-17.6, -11.3, -6.8]}, "notes_on_the_results": {"doubts": ["ωB97M-V's energy of Ru(C6H6)(chd) → Ru(chd) + C6H6 is 33 kJ/mol below CCSD(T)'s 338 (both electronic), so the main value is unsure.", "The energy of Ru(C6H6)(chd) → Ru(chd) + C6H6 by ωB97M(2) lies 47 kJ/mol outside the other functionals' 305 to 314 (all electronic). Either side may be wrong."]}}, "HCOOH": {"fastest_at_400_°C": "HCOOH → H2O + CO", "log10 of the calculated channels' forward rate per second at 200, 300 and 400 °C": {"ωB97M-V": [-18.4, -13.1, -9.4], "PBE0-D3(BJ)": [-18.0, -12.8, -9.1], "r²SCAN-D4": [-16.7, -11.7, -8.2], "ωB97M(2)": [-18.3, -13.0, -9.3], "CCSD(T)": [-18.4, -13.1, -9.3]}}}}, "simulated_growth": {"about": "Simulated every 25 °C. Growth is the metal's atoms a nm² in the last cycle, and counts from 0.15. It's unlimited, as in chemical vapour deposition, if it's over 30 or if a dose of the precursor by itself still deposits over a quarter as much after 200 to 1,900 s of it, on the shared steps, which lack any traps or routes that this cycle's add. That deposit may then still be changing, by tenfold or more. What one reactant deposits otherwise is named at about that share, and etching is a net loss of the metal. Such rates assume an endless supply of gas. Self-limited growth needn't be saturated, since the cycle may clear the residues that stop a reactant by itself. A window is where growth is self-limited, the metal's share of the deposit is within 9 at.% of the film's, the precursor doesn't go on depositing with its residues, and no foreign solid is named. One is named only if it's favoured at the end of every dose (in unlimited growth, of the precursor's), among the elements and the incomplete set of compounds, nearly all binary, that were calculated. The face also has to hold over one atom a nm² of each of its foreign elements, even if only in whole ligands, so a solid may be favoured within a window too. Of several, the one that gains most for each of its atoms is named, though another may be more stable. All four functionals put every checked deposition from a halide, a carbonyl or RuO4 too far uphill, by about half of its enthalpy's mean size, so a lack of growth, or etching, may be false even where they agree.", "doubt": "The precursor's carbon has no sink in the model's main runs, so any that stays shuts the face, and limits the growth by assumption. A lack of deposition by the precursor alone, or a window's upper end, is therefore no sign that it's stable. In the other limit, if its carbon can also become graphite with no barrier, which may be too easy, the precursor alone first goes on depositing at 325 °C in rev-vdW-DF2. Only bare C atoms and chains become graphite, so any other fragments can jam the face, and delay that by over 100 K. ", "rev-vdW-DF2": {"outcomes": {"50 to 275 °C": "no growth of Ru, with solid C favoured", "300 °C": "self-limited growth, with solid C favoured", "325 to 650 °C": "self-limited growth"}, "°C": [100, 150, 200, 250, 300, 350, 400], "Ru in a cycle": [0.018, 0.0089, 0, 0, 0.81, 1.7, 1.9], "Ru from the precursor alone, with no sink for its carbon": [0.028, 0.0064, 0, 0, 0, 0, 0], "Ru from the precursor alone, if its residues can form solids, and its carbon graphite, with no barrier": [0.028, 0.0064, 0, 0, 0.039, 2.9, 6.9], "still_changing_in_the_last_cycle": "175 °C", "C left in broken ligands by its first dose": [15, 15, 15, 15, 16, 17, 17], "at_275_°C_where_the_cycles_give_no_growth": {"left_on_each_nm2": {"O*": 7.6, "CCHCHC*": 4.0, "C*": 0.2, "CCHCHCCHC*": 0.15}, "most_limiting_step": "CO* → CO(g), in the dose and purge of HCOOH. Its barrier on the bare face is 2.19 eV. Made ten times faster both ways, it raises the growth a few cycles later from 0.088 to 0.36, the most of 37 tried that pile up no residue. Over the last 20 of 200 more cycles the mean growth is 0.36 with that haste, and 0.088 without."}}, "r²SCAN+rVV10": {"outcomes": {"50 to 125 °C": "no growth of Ru, with solid C favoured", "150 °C": "self-limited growth, with solid C favoured", "175 to 300 °C": "no growth of Ru, with solid C favoured", "325 to 375 °C": "self-limited growth, with solid C favoured", "400 to 650 °C": "self-limited growth"}, "°C": [100, 150, 200, 250, 300, 350, 400], "Ru in a cycle": [0.0074, 0.16, 0, 0, 0.02, 0.95, 1.9], "Ru from the precursor alone, with no sink for its carbon": [0.99, 0.0065, 0, 0, 0, 0, 0], "Ru from the precursor alone, if its residues can form solids, and its carbon graphite, with no barrier": [1.0, 0.008, 0, 0, 0.01, 0.27, 3.6], "earlier_cycles_that_did_grow_where_the_last_doesn't,_if_ten_or_more": {"175 °C": 23}, "C left in broken ligands by its first dose": [15, 15, 15, 17, 17, 18, 18], "at_125_°C_where_the_cycles_give_no_growth": {"left_on_each_nm2": {"CO*": 9.9, "H*": 7.8, "O*": 7.6, "CCHCHCCHC*": 0.068}, "most_limiting_step": "CO* → CO(g), in the dose and purge of HCOOH. Its barrier on the bare face is 2.37 eV. Made ten times faster both ways, it raises the growth a few cycles later from 0.046 to 0.33, the most of 21 tried that pile up no residue. Over the last 20 of 200 more cycles the mean growth is 0.27 with that haste, and 0.046 without."}}, "optB88-vdW": {"outcomes": {"50 to 250 °C": "no growth of Ru, with solid C favoured", "275 to 325 °C": "self-limited growth, with solid C favoured", "350 to 650 °C": "self-limited growth"}, "°C": [100, 150, 200, 250, 300, 350, 400], "Ru in a cycle": [0.0051, 0.029, 0, 0.035, 0.88, 1.3, 1.4], "Ru from the precursor alone, with no sink for its carbon": [0.0075, 0, 0, 0, 0, 0, 0], "Ru from the precursor alone, if its residues can form solids, and its carbon graphite, with no barrier": [0.0075, 0, 0, 0.015, 1.1, 2.7, 7.9], "still_changing_in_the_last_cycle": "150 °C", "earlier_cycles_that_did_grow_where_the_last_doesn't,_if_ten_or_more": {"150 °C": 27}, "C left in broken ligands by its first dose": [15, 15, 15, 15, 15, 15, 15], "at_250_°C_where_the_cycles_give_no_growth": {"left_on_each_nm2": {"O*": 8.1, "CCHCHC*": 3.7, "CCHCHCCHC*": 0.34, "C*": 0.087}, "most_limiting_step": "CO* → CO(g), in the dose and purge of HCOOH. Its barrier on the bare face is 2.07 eV. Made ten times faster both ways, it raises the growth a few cycles later from 0.035 to 0.093, the most of 36 tried that pile up no residue. Over the last 20 of 200 more cycles the mean growth is 0.098 with that haste, and 0.035 without."}}, "RPBE": {"outcomes": {"50 to 650 °C": "no growth of Ru"}, "°C": [100, 150, 200, 250, 300, 350, 400], "Ru in a cycle": [0, 0, 0, 0, 0, 0, 0], "Ru from the precursor alone, with no sink for its carbon": [0, 0, 0, 0, 0, 0, 0], "Ru from the precursor alone, if its residues can form solids, and its carbon graphite, with no barrier": [0, 0, 0, 0, 0, 0, 0], "C left in broken ligands by its first dose": [0, 0, 0, 0, 0, 0, 0], "at_400_°C_where_the_cycles_give_no_growth": {"left_on_each_nm2": {"O*": 7.9}, "most_limiting_step": "Ru(C6H6)(chd)* → Ru(cyclo[CCHCHCHCHCH])(chd)* + H*, in the dose and purge of Ru(C6H6)(chd). Its barrier on the bare face is 0.90 eV. Made ten times faster both ways, it raises the growth a few cycles later from 0.00015 to 0.0015, the most of 34 tried that pile up no residue. Over the last 20 of 200 more cycles the mean growth is 0.0015 with that haste, and 0.00015 without."}}, "rev-vdW-DF2, if every adsorbate crowds every other": {"50 to 300 °C": "no growth of Ru, with solid C favoured", "325 °C": "no growth of Ru", "350 °C": "no growth of Ru, with solid C favoured", "375 °C": "self-limited growth, with solid C favoured", "400 °C": "self-limited growth", "425 to 650 °C": "no growth of Ru"}}, "one_simulated_cycle": {"about": "Cycle 3 of rev-vdW-DF2's simulation at 375 °C, on each nm². Only the largest amounts are given.", "doses": [{"dose": "Ru(C6H6)(chd)", "gases_given_off_less_taken_up": {"H2(g)": 6.3, "CO(g)": 2.3, "Ru(C6H6)(chd)(g)": -1.8, "C6H6(g)": 0.88}, "left_after_its_purge": {"CCHCHC*": 3.5, "C*": 1.1, "O*": 0.66}}, {"dose": "HCOOH", "gases_given_off_less_taken_up": {"HCOOH(g)": -10000000, "H2(g)": 10000000, "CO2(g)": 10000000, "CO(g)": 15000, "H2O(g)": 15000}, "left_after_its_purge": {"O*": 3.0, "C*": 1.4}}]}, "simulated_window_up_to_400_°C": {"rev-vdW-DF2": "325 to 400 °C", "r²SCAN+rVV10": "400 °C", "optB88-vdW": "350 to 400 °C", "RPBE": "none", "agreement": "The functionals disagree on whether there is one.", "rev-vdW-DF2, if every adsorbate crowds every other": "400 °C", "what the precursor's own deposition leaves of each window if its carbon can also become graphite with no barrier": {"rev-vdW-DF2": "none", "r²SCAN+rVV10": "none", "optB88-vdW": "none"}, "caveat": "Within rev-vdW-DF2's window, a long dose of the precursor by itself favours solid C. It might go on decomposing on that solid, which the model can't show, so a real window may end far lower.", "solids_within_a_cycle": "At 375 °C rev-vdW-DF2 favours solid C after Ru(C6H6)(chd), by 0.52 eV an atom. The model keeps such atoms on top, for another dose to remove, so a real film may be less pure, or that solid.", "self-limited growth, without the window's other conditions": {"rev-vdW-DF2": "300 to 400 °C", "r²SCAN+rVV10": "150 and 325 to 400 °C", "optB88-vdW": "275 to 400 °C", "RPBE": "none"}}}